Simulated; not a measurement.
{"formula": "MgMn3F8", "space_group": "Pm-3m", "property": "band gap", "method": {"name": "HSE06, without phonons or spin–orbit coupling", "program": "dft", "known_error": "We have no test on such salts of divalent manganese, and in our tests on ten ionic halides without moments, to which it gave 4 to 6 eV, HSE06 was 1.1 to 2.6 eV narrower than the measured band gap."}, "notes": ["Whether the gap is direct is judged in the zone of the magnetic cell, which is twice as large as the crystal's primitive cell and folds its bands.", "Excitations within a partly filled d shell can absorb light far below this gap.", "The remaining notes are on the crystal's structure and ground state.", "r²SCAN+U can choose the wrong magnetic order, or give one to a crystal that really has none."], "caution": "The crystal's structure or ground state is in some doubt; see the notes after the results.", "values": {"band_gap_eV": 5.48, "gap_type": "indirect, but nearly direct", "least_direct_gap_eV": 5.49, "sizes_of_the_largest_moments_within_atomic_spheres_μB": {"Mn": 4.4}}, "structure": {"cell": {"a": 5.117}, "sites": [["Mg", "1a", 0, 0, 0], ["Mn", "3c", 0, 0.5, 0.5], ["F", "8g", 0.2451, 0.2451, 0.2451]], "relaxed_in": "r²SCAN+U (U = 1.7 eV on Mn)", "starting_structure": "a calculated one from the Alexandria database"}, "ground_state": {"method": "r²SCAN+U", "program": "dft", "energy_above_hull_meV_per_atom": 68, "band_gap_eV": 4.31, "magnetic_order": "antiferromagnetic", "kind_of_order_is_decided_in_this_method": false}, "notes_on_the_results": {"notes": ["The remaining notes are on the crystal's structure and ground state.", "The magnetic order is undecided, since the lowest states are too close to rank with confidence.", "The gap depends on the order: in r²SCAN+U and on the same k-points, another state, with a net moment of 5.0 μB per formula unit, has a gap that is 0.19 eV narrower."]}, "run_times": {"this_property": ["HSE06 single point with band energies (24 atoms, 18 k-points, bands at 4 k-points, spin-polarised): 40 s on 16 vCPUs (AMD EPYC)."]}}